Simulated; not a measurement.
{"formula": "LiUAsO", "space_group": "P4/nmm", "property": "band gap", "method": {"name": "HSE06, without phonons or spin–orbit coupling", "program": "dft", "known_error": "In our tests HSE06 and r²SCAN disagreed on which magnets are half-metals, as on Co₂MnSi and Co₂FeSi, and we have no test of one spin's gap against measurement."}, "notes": ["HSE06 exaggerates a metal's splitting of the spins, and can make a half-metal of one that really has no such gap, or no moments.", "The calculation keeps the crystal's symmetry, so it could miss a gap that needs orbitals or charges to order, or atoms to pair.", "The remaining notes are on the crystal's structure and ground state.", "A partly filled 5f shell has several states in r²SCAN, and a calculation can end in one that is up to 0.1 eV per atom above the lowest, with another gap and another ranking of the magnetic orders. In our tests, r²SCAN's volumes for metals with moments on uranium ran from 4% too small to 7% too large.", "DFT can miss strong correlation in the 5f bands of uranium, so the real states at the Fermi level may be quite different.", "r²SCAN can give a metal moments that are too large, or that the real one lacks, and can choose the wrong order."], "caution": "Some of these results are doubtful; see the notes after them.", "values": {"band_gap_eV": 0.0, "gap_of_one_spin_eV": 1.12}, "structure": {"origin_choice": 2, "cell": {"a": 3.849, "c": 8.975}, "sites": [["Li", "2a", 0.75, 0.25, 0], ["U", "2c", 0.25, 0.25, 0.3532], ["As", "2c", 0.25, 0.25, 0.8096], ["O", "2b", 0.75, 0.25, 0.5]], "relaxed_in": "r²SCAN", "starting_structure": "a calculated one from the Alexandria database"}, "ground_state": {"method": "r²SCAN", "program": "dft", "energy_above_hull_meV_per_atom": 55, "band_gap_eV": 0.0, "band_gap_with_spin_orbit_eV": 0.0, "magnetic_order": "ferromagnetic", "kind_of_order_is_decided_in_this_method": false}, "notes_on_the_results": {"notes": ["It is a half-metal in HSE06: the minority spin has a gap of 1.12 eV, with the Fermi level about 0.4 eV above the gap's lower edge.", "HSE06's state is the lower of two that were found with the d or f orbitals filled differently, by 182 meV per atom.", "In r²SCAN it is a half-metal too.", "The remaining notes are on the crystal's structure and ground state.", "The ground state's moments on uranium are the spins alone, without the orbital moments that spin–orbit coupling brings. The real moments on uranium, and their order, may be quite different, and in many such metals they vanish.", "The magnetic order is undecided, since the states that were compared may fill their orbitals differently."]}, "run_times": {"this_property": ["HSE06 single point with band energies, 3 runs (8 atoms, 147 k-points, bands at 13 k-points, spin-polarised): 3.8 to 20 min each on 16 vCPUs, summing to 28 min.", "PBEsol+U single point, 3 runs (8 atoms, 16 k-points, spin-polarised): 7 to 14 s each on 4 vCPUs (Intel Xeon), summing to 34 s.", "PBEsol+U search for the lowest filling of the orbitals (8 atoms, 16 k-points, spin-polarised, light settings): 2.5 min on 4 vCPUs (Intel Xeon).", "HSE06 single point with band energies, with its SCF unconverged, 2 runs (8 atoms, 147 k-points, bands at 13 k-points, spin-polarised): 89 s to 1.8 min each on 16 vCPUs (Intel Xeon).", "Together these used 8.6 vCPU-hours."]}}